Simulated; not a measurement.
{"formula": "BiMgSe2I", "space_group": "C2/m", "property": "relaxed structure and formation energy", "method": {"name": "r²SCAN+rVV10", "program": "dft"}, "notes": ["A learned potential took the relaxation's first steps, and DFT finished it. No distortion of lower symmetry was looked for, except any that an order of spins or orbitals brings, so the crystal may be unstable against one.", "The values with spin–orbit coupling rest on a further run, with no atom moved. All the others leave it out. In our tests on four compounds of Pb, formation energies lay 0.12 eV per atom below measured enthalpies on average without the coupling, and 0.03 below with it.", "The hull is built from a list of measured and predicted phases of these elements, in the same method. Most of those were relaxed by a learned potential and then loosely by DFT, which in a few left the potential's cell as it was.", "Without spin–orbit coupling, which lowers free atoms of Tl, Pb, Bi and Po, the cohesive energy is too high.", "A label such as Mg1 counts that element's sites, in the structure's order.", "Our list of phases has no other structure of this formula, so none was compared.", "Without spin–orbit coupling, the gap in r²SCAN+rVV10 of a compound of Pb, Bi or Po can be far wider than the real one, as it is in PbTe and Bi₂Te₃.", "With spin–orbit coupling a gap in r²SCAN+rVV10 is usually too narrow, so it needn't be nearer the real one than the gap without."], "structure": {"cell": {"a": 13.421, "b": 4.116, "c": 10.134, "beta": 91.46}, "sites": [["Bi", "4i", 0.2901, 0, 0.1898], ["Mg", "2a", 0, 0, 0], ["Mg", "2c", 0, 0, 0.5], ["Se", "4i", 0.0719, 0, 0.756], ["Se", "4i", 0.3629, 0, 0.943], ["I", "4i", 0.3629, 0, 0.5719]], "relaxed_in": "r²SCAN+rVV10", "before_relaxation": {"source": "a calculated one, made by putting other elements into a structure from the Materials Project or the Crystallography Open Database and relaxing it with the learned potential PET-OMat", "space_group": "C2/m", "cell": {"a": 13.647, "b": 4.191, "c": 10.233, "beta": 91.83}, "sites": [["Bi", "4i", 0.2908, 0, 0.1878], ["Mg", "2a", 0, 0, 0], ["Mg", "2c", 0, 0, 0.5], ["Se", "4i", 0.0729, 0, 0.7583], ["Se", "4i", 0.3626, 0, 0.9415], ["I", "4i", 0.365, 0, 0.5699]]}}, "values": {"formation_energy_eV_per_atom": -0.894, "energy_above_hull_meV_per_atom": 0, "cohesive_energy_eV_per_atom": 3.14, "band_gap_eV": 2.03, "gap_is_direct": true, "least_direct_gap_eV": 2.03, "density_g_per_cm3": 6.15, "volume_Å3_per_atom": 27.98, "magnetic_order": "none", "formation_energy_with_spin_orbit_eV_per_atom": -0.84, "band_gap_with_spin_orbit_eV": 1.45, "least_direct_gap_with_spin_orbit_eV": 1.46, "dimensions_of_bonding": 3, "is_polar": false, "nearest_neighbours_Å": {"Mg–Se": 2.68, "Bi–Se": 2.71, "Mg–I": 2.87}, "neighbours": {"Bi": "5 Se (1 at 2.71, 2 at 2.81 and 2 at 3.18 Å)", "Mg1": "6 Se (2 at 2.68 and 4 at 2.81 Å) [MgSe₆ octahedron, angles 86 to 94°]", "Mg2": "2 Se at 2.74 Å and 4 I at 2.87 Å [MgSe₂I₄ octahedron]", "Se1": "2 Mg at 2.68 and 2.74 Å and 2 Bi at 2.81 Å", "Se2": "3 Bi (1 at 2.71 and 2 at 3.18 Å) and 2 Mg at 2.81 Å", "I": "2 Mg at 2.87 Å (92° apart)"}, "lowest_mixture_of_other_formulas": [{"formula": "BiSeI", "space_group": "Pnma", "share_of_atoms": 0.6, "formation_energy_eV_per_atom": -0.492, "structure_is_from": "the Materials Project"}, {"formula": "MgSe", "space_group": "Fm-3m", "share_of_atoms": 0.4, "formation_energy_eV_per_atom": -1.473, "structure_is_from": "the Materials Project"}], "energy_above_that_mixture_meV_per_atom": -9}, "notes_on_the_results": {"notes": ["Through its 5 Se, Bi shares edges with 4 Bi and 3 Mg, and corners with 4 Mg. Through its 6 Se, Mg1 shares edges with 6 Bi and 2 Mg, and corners with 4 Bi and 2 Mg (Mg–Se–Mg 138°). Through its 2 Se and 4 I, Mg2 shares edges with 2 Mg, and corners with 4 Bi and 2 Mg (Mg–Se–Mg 138°).", "The strongest bonds, judged by their lengths, form a three-dimensional network, which would be layers without the Bi–Se bonds of 3.18 Å or more.", "The formation energy is relative to rhombohedral Bi, hcp Mg, trigonal Se and solid I₂.", "The relaxed crystal is itself among the listed phases, one from Alexandria.", "No moments survive from a start with parallel spins.", "The band gap is direct, at a point near k = (0.63, 0, −0.02). Here k is in the reciprocal axes of the conventional cell."], "on_the_method": {"known_error": "On compounds with a large volume per atom in our tests, it missed measured formation enthalpies by 0.06 eV per atom and volumes by 1.7% on average. Its competing phases and elements may have used any of our builds. Put on one zero, their energies agreed within 0.13 meV per atom in nine of ten, but about one magnetic run in fifty ended in another state."}}, "run_times": {"relaxation_and_ground_state": ["The learned potential PET-MAD, first guess at the structure, which DFT may not use (10 atoms): 10 s on 4 vCPUs (AMD EPYC).", "r²SCAN+rVV10 single point, 2 runs (10 atoms): 10 s (24 k-points) and 19 s (40 k-points, spin-polarised) on 4 vCPUs (Intel Xeon).", "r²SCAN+rVV10 relaxation, 2 runs (10 atoms): 7 s (40 k-points, 9 steps) and 9 s (144 k-points, 2 steps) on 16 vCPUs.", "r²SCAN+rVV10 single point with band energies (10 atoms, 40 k-points, bands at 78 k-points): 10 s on 16 vCPUs (Intel Xeon).", "r²SCAN+rVV10 single point with band energies, 2 runs (10 atoms, 40 k-points): 18 s (bands at 20 k-points) and 20 s (bands at 40 k-points) on 4 vCPUs (Intel Xeon).", "r²SCAN+rVV10+SOC single point with band energies, 2 runs (10 atoms, 24 k-points): 14 s (bands at 13 k-points) and 19 s (with a search for the band edges over many further k-points) on 16 vCPUs (Intel Xeon).", "Together these used 21 vCPU-minutes."]}}